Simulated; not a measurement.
{"formula": "La4Cu3Au", "space_group": "Pmm2", "property": "relaxed structure and formation energy", "method": {"name": "r²SCAN", "program": "our DFT code", "known_error": "On alloys and other crystals with few anions or none in our tests, it missed measured formation enthalpies by 0.05 eV per atom and volumes by 1.5% on average. Its competing phases and elements may have used any of our builds. Put on one zero, their energies agreed within 0.13 meV per atom in nine of ten, but about one magnetic run in fifty ended in another state."}, "notes": ["A learned potential took the relaxation's first steps, and DFT finished it. No distortion of lower symmetry was looked for, except any that an order of spins or orbitals brings, so the crystal may be unstable against one.", "The values with spin–orbit coupling rest on a further run, with no atom moved and the spins started along c. All the others leave it out. In our tests on six compounds, our DFT code and VASP differed by 0.01 eV per atom on average in the coupling's effect on the formation energy.", "The hull is built from a list of measured and predicted phases of these elements, in the same method. Most of those were relaxed by a learned potential and then loosely by DFT, which in a few left the potential's cell as it was.", "In our tests the cohesive energies of 22 transition metals missed by 0.4 eV per atom on average, and a compound carries its elements' errors in proportion.", "The states at the Fermi level are averaged over about 0.1 eV.", "A label such as La1 counts that element's sites, in the structure's order.", "The formation energy is relative to double hcp La, fcc Cu and fcc Au.", "Our list of phases has no other structure of this formula, so none was compared."], "caution": "Some of these results are doubtful; see the notes after them.", "values": {"formation_energy_eV_per_atom": -0.328, "energy_above_hull_meV_per_atom": 22, "cohesive_energy_eV_per_atom": 4.18, "band_gap_eV": 0.0, "states_at_fermi_level_per_eV_per_atom": 0.74, "unenhanced_sommerfeld_coefficient_mJ_per_K2_per_mol_of_atoms": 1.74, "density_g_per_cm3": 7.58, "volume_Å3_per_atom": 25.82, "magnetic_order": "ferromagnetic", "kind_of_order_is_decided_in_this_method": false, "net_moment_μB_per_formula_unit": 0.21, "formation_energy_with_spin_orbit_eV_per_atom": -0.339, "band_gap_with_spin_orbit_eV": 0.0, "states_at_fermi_level_with_spin_orbit_per_eV_per_atom": 0.74, "dimensions_of_bonding": 3, "is_polar": true, "nearest_neighbours_Å": {"Cu–Cu": 2.75, "Cu–Au": 2.87, "La–Cu": 2.96, "La–Au": 3.14}, "neighbours": {"La1": "3 Cu (2 at 3.10 and 1 at 3.31 Å), 4 Au at 3.14 Å and 8 La (2 at 3.91, 2 at 3.97 and 4 at 4.00 Å)", "La2": "2 Au at 3.14 Å, 5 Cu (4 at 3.15 and 1 at 3.25 Å) and 8 La (2 at 3.91, 4 at 3.93 and 2 at 3.97 Å)", "La3": "7 Cu (2 at 3.00, 4 at 3.16 and 1 at 3.23 Å) and 8 La (2 at 3.78, 4 at 3.93 and 2 at 3.97 Å)", "La4": "6 Cu (2 at 2.96 and 4 at 3.15 Å), 1 Au at 3.29 Å and 8 La (2 at 3.78, 2 at 3.97 and 4 at 4.00 Å)", "Cu1 and Cu2": "2 Cu at 2.75 Å and 7 La at 2.96 to 3.31 Å", "Cu3": "2 Au at 2.87 Å and 7 La (2 at 3.10, 4 at 3.15 and 1 at 3.23 Å)", "Au": "2 Cu at 2.87 Å and 7 La (6 at 3.14 and 1 at 3.29 Å)"}, "shortest_distances_of_other_pairs_Å": {"Au–Au": 3.97}, "lowest_mixture_of_other_formulas": [{"formula": "La2Au", "space_group": "Pnma", "share_of_atoms": 0.375, "formation_energy_eV_per_atom": -0.632, "structure_is_from": "the Materials Project"}, {"formula": "LaCu2", "space_group": "P6/mmm", "share_of_atoms": 0.375, "formation_energy_eV_per_atom": -0.195, "structure_is_from": "the Materials Project"}, {"formula": "LaCu", "space_group": "Pnma", "share_of_atoms": 0.25, "formation_energy_eV_per_atom": -0.162, "structure_is_from": "the Materials Project"}], "energy_above_that_mixture_meV_per_atom": 22}, "structure": {"cell": {"a": 3.973, "b": 4.656, "c": 11.164}, "sites": [["La", "1a", 0, 0, 0], ["La", "1b", 0, 0.5, 0.281], ["La", "1c", 0.5, 0, 0.5017], ["La", "1d", 0.5, 0.5, 0.7686], ["Cu", "1a", 0, 0, 0.7033], ["Cu", "1b", 0, 0.5, 0.5717], ["Cu", "1c", 0.5, 0, 0.2126], ["Au", "1d", 0.5, 0.5, 0.063]], "relaxed_in": "r²SCAN", "before_relaxation": {"source": "a calculated one from the Alexandria database", "space_group": "Pmm2", "cell": {"a": 4.028, "b": 4.672, "c": 11.042}, "sites": [["La", "1a", 0, 0, 0], ["La", "1b", 0, 0.5, 0.2874], ["La", "1c", 0.5, 0, 0.5024], ["La", "1d", 0.5, 0.5, 0.7748], ["Cu", "1a", 0, 0, 0.7057], ["Cu", "1b", 0, 0.5, 0.5755], ["Cu", "1c", 0.5, 0, 0.2158], ["Au", "1d", 0.5, 0.5, 0.0682]]}}, "notes_on_the_results": {"notes": ["The relaxed crystal is itself among the listed phases, one from Alexandria.", "The magnetic order is undecided, since the lowest states are too close to rank with confidence. DFT often gives a metal weak moments that the real one lacks, so this one's may not be real."]}, "run_times": {"relaxation_and_ground_state": ["The learned potential PET-MAD, first guess at the structure, which DFT may not use (8 atoms): 11 s on 4 vCPUs (AMD EPYC).", "Our DFT code, r²SCAN single point, 8 runs (8 atoms): from 16 s (180 k-points, light settings) to 83 s (180 k-points, spin-polarised, light settings) on 4 vCPUs (AMD EPYC), summing to 6.0 min.", "Our DFT code, r²SCAN single point, 5 runs (spin-polarised): from 30 s to 64 s (both of those: 16 atoms, 96 k-points, light settings) on 16 vCPUs (AMD EPYC), summing to 4.1 min.", "Our DFT code, r²SCAN relaxation (8 atoms, 196 k-points, spin-polarised, 9 steps): 93 s on 16 vCPUs (AMD EPYC).", "Our DFT code, r²SCAN single point with band energies (8 atoms, 432 k-points, bands at 210 k-points, spin-polarised): 62 s on 16 vCPUs (AMD EPYC).", "Our DFT code, r²SCAN single point with density of states (8 atoms, 120 k-points, 960-point k-mesh for the density of states, spin-polarised): 33 s on 16 vCPUs (AMD EPYC).", "Our DFT code, r²SCAN+SOC single point with density of states (8 atoms, 120 k-points, 960-point k-mesh for the density of states): 83 s on 16 vCPUs (AMD EPYC).", "Together these used 2.7 vCPU-hours."]}}